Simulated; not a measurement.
{"formula": "TlCeSiS4", "space_group": "P-1", "property": "effective masses", "method": {"name": "r²SCAN+rVV10 without spin–orbit coupling or phonons, as the bare bands' conductivity masses, averaged over each edge's carriers at 300 K", "program": "The DFT code and BoltzTraP2 26.3.1"}, "notes": ["A carrier's mass is the harmonic mean over directions.", "The distance to the next band is the least at one k-point, among the states within 0.1 eV of the edge.", "Spin–orbit coupling on its heavy atoms can change the masses markedly.", "The moments are held in their order, which a real crystal may have lost at 300 K. Another order, even of nearly the same energy, can halve or double a heavy mass.", "Values are capped at 50 mₑ. A heavier mass is only rough, and the interpolation's noise can make it far too light.", "The remaining notes are on the crystal's structure and ground state.", "r²SCAN leaves the 4f electron of trivalent Ce at the Fermi level, which can make an insulator a metal. A partly filled 4f shell has several states in r²SCAN, and a calculation can end in one that is up to 0.1 eV per atom above the lowest.", "r²SCAN+rVV10 can choose the wrong magnetic order, or give one to a crystal that really has none."], "caution": "Some of these results are doubtful; see the notes after them.", "values": {"electron_mass_mₑ": "over 50", "electron_masses_by_direction_mₑ": {"along [1−10]": 37, "at 8° from [111]": "over 50", "at 15° from [11−1]": "over 50"}, "electron_density_of_states_mass_mₑ": 21, "effective_density_of_conduction_states_at_300_K_per_cm3": 2.4e+21, "distance_to_the_next_conduction_band_of_its_spin_eV": 0.0, "hole_mass_mₑ": "over 50", "hole_masses_by_direction_mₑ": {"at 17° from [110]": "over 50", "at 18° from [1−11]": "over 50", "at 20° from [1−1−1]": "over 50"}, "hole_density_of_states_mass_mₑ": 25, "effective_density_of_valence_states_at_300_K_per_cm3": 3.1e+21, "distance_to_the_next_valence_band_of_its_spin_eV": 0.03}, "structure": {"cell": {"a": 6.53, "b": 6.55, "c": 8.622, "alpha": 89.54, "beta": 72.02, "gamma": 87.76}, "sites": [["Tl", "2i", 0.2323, 0.2487, 0.0673], ["Ce", "2i", 0.2636, 0.2672, 0.5532], ["Si", "2i", 0.29, 0.7485, 0.3115], ["S", "2i", 0.0954, 0.7584, 0.1579], ["S", "2i", 0.105, 0.7365, 0.5636], ["S", "2i", 0.491, 0.5078, 0.7344], ["S", "2i", 0.4953, 0.999, 0.2787]], "relaxed_in": "r²SCAN+rVV10", "starting_structure": "a calculated one from the Alexandria database"}, "ground_state": {"method": "r²SCAN+rVV10", "program": "dft", "energy_above_hull_meV_per_atom": 0, "magnetic_order": "antiferromagnetic"}, "notes_on_the_results": {"notes": ["Electrons: 37.2 mₑ along [1−10], 130 at 8° from [111] and 190 at 15° from [11−1], with a harmonic mean of 76. Their density-of-states mass, with all bands and valleys, is 20.8 mₑ. At the edge's own wavevector, the next band of its spin lies 0.05 eV higher. Among the states within 0.1 eV of the edge, that vertical distance falls to zero.", "Holes: 800 mₑ at 17° from [110], 1100 at 18° from [1−11] and 1900 at 20° from [1−1−1], with a harmonic mean of 1100. Their density-of-states mass, with all bands and valleys, is 24.9 mₑ. At the edge's own wavevector, the next band of its spin lies 0.04 eV lower. Among the states within 0.1 eV of the edge, that vertical distance falls to about 0.03 eV.", "The gap of these bands, 0.98 eV, is well under HSE06's, 3.32, so their edges may be other states than the real ones, or have other shapes.", "The conduction band may be cerium's 4f, which r²SCAN misplaces.", "The magnetic cell is twice as large as the crystal's primitive cell. That folds the bands, so the next band can be the same one, brought from another wavevector.", "The interpolation failed our checks on a uniform k-mesh of 96 points, so these masses are from one of 240, with any finer points near the band edges.", "The remaining notes are on the crystal's structure and ground state.", "The crystal's relaxation began in space group P2_1/m with 14 atoms in the primitive cell, and didn't keep that symmetry.", "Beside the open 4f shell of trivalent Ce, the gap in r²SCAN+rVV10 usually opens at the 4f levels, and one of this size was typically a third of HSE06's in our tests."], "on_the_method": {"known_error": "We have no test on magnets or on bands as narrow as its electrons' and holes', whose masses depend strongly on the functional, and whose real carriers often hop as small polarons."}}, "run_times": {"this_property": ["r²SCAN+rVV10 single point with band energies, 10 runs (28 atoms, 60 k-points, spin-polarised): from 45 s (bands at 2 k-points) to 5.0 min (bands at 320 k-points) on 16 vCPUs, summing to 22 min.", "BoltzTraP2, band interpolation and Boltzmann transport, 2 runs (28 atoms, 16 bands): 4 s (50 irreducible k-points) and 7 s (295 irreducible k-points) on 4 vCPUs.", "Together these used 5.8 vCPU-hours."]}}